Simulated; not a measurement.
{"formula": "Rb2SeI4", "space_group": "I4/mmm", "property": "orbital make-up of the electronic states", "method": {"name": "r²SCAN+rVV10, with Löwdin's projections of the states", "program": "our DFT code", "known_error": "In our tests on 61 crystals, our DFT code and VASP agreed within 0.05 eV on a centre and 1 point on a share nine times in ten, but another choice of orbitals often changes a share by 10 to 60% of itself, and typically moves a centre by 0.1 eV, or by 0.3 for an early metal's d and 0.7 for a metal's p."}, "notes": ["Our DFT code projects the states on free atoms' orbitals, made orthogonal by Löwdin's method, and our own script averages over energy, so counts and shares are approximate.", "A shell's centre is the mean energy of the middle 80% of its filled states, over all its element's atoms, and its marks are the means around their 10% and 90% points. Its count includes its share of the bonds, so a formally empty shell has one too.", "Energies are from the valence-band top, and states are counted down to −17 eV. A shell may have gaps between its marks, so its centre is a mean and needn't be a level. Weight in a distant band can pull a mark far out, and the centre too.", "The shares of the highest filled and the lowest empty state are means over any states that are degenerate with them. Those within 0.3 eV can differ, since a flatter band nearby can outweigh that state.", "The rest of the states lies in shells that aren't named, such as most elements' outer s, or in no orbital, as between the atoms. Most metals' empty p shells aren't projected on, so their neighbours' counts and shares take in part of that weight.", "These states are calculated without spin–orbit coupling, which would split I 5p, Rb 4p and Se 4p.", "The remaining notes are on the crystal's structure and ground state.", "The gap of a halide in r²SCAN+rVV10 is typically 25 to 35% too narrow, by our tests."], "values": {"filled_shells": {"Rb 4p": {"electrons_per_atom": 6.0, "centre_eV": -10.24, "lower_mark_eV": -10.3, "upper_mark_eV": -10.1}, "Se 4p": {"electrons_per_atom": 4.0, "centre_eV": -2.58, "lower_mark_eV": null, "upper_mark_eV": -0.1}, "I 5p": {"electrons_per_atom": 5.4, "centre_eV": -1.56, "lower_mark_eV": -3.4, "upper_mark_eV": -0.6}}, "shares_within_0.3_eV_of_the_valence_band_top_percent": {"Se 4p": 57, "I 5p": 41, "the rest": 2}, "shares_within_0.3_eV_of_the_conduction_band_bottom_percent": {"Se 4p": 47, "I 5p": 44, "the rest": 9}, "shares_of_the_highest_filled_state_percent": {"Se 4p": 53, "I 5p": 46, "the rest": 1}, "shares_of_the_lowest_empty_state_percent": {"Se 4p": 48, "I 5p": 41, "the rest": 10}}, "structure": {"cell": {"a": 8.162, "c": 9.408}, "sites": [["Rb", "4d", 0, 0.5, 0.25], ["Se", "2a", 0, 0, 0], ["I", "8h", 0.2448, 0.2448, 0]], "relaxed_in": "r²SCAN+rVV10", "starting_structure": "a calculated one from the Alexandria database"}, "ground_state": {"method": "r²SCAN+rVV10", "program": "our DFT code", "energy_above_hull_meV_per_atom": 44, "magnetic_order": "none"}, "notes_on_the_results": {"notes": ["Part of Se 4p lies far down, among the s bands, which pull its lower mark down to −5.7 eV, so that isn't given as a value.", "The highest energy at which Rb 4p holds most of the states is −10.01 eV, and the next band begins 5.75 eV above that."]}, "run_times": {"this_property": ["Our DFT code, r²SCAN+rVV10 single point with density of states (7 atoms, 5×5×5 k-mesh, 10×10×10 k-mesh for the density of states): 21 s on 16 vCPUs (Intel Xeon)."]}}